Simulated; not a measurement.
{"formula": "C4H14Cl4N2Sn", "space_group": "P2_1/c", "property": "spin–orbit splittings at the band edges", "method": {"name": "r²SCAN with spin–orbit coupling", "program": "dft", "known_error": "In our tests on 11 semiconductors with no atom heavier than tellurium, r²SCAN's split-off energies were typically 5% under the measured ones (in Carrier and Wei, arXiv:cond-mat/0403409), while its gaps are usually too narrow, and its spin splittings have had only one test against measurement (Sakano et al., arXiv:1205.3005)."}, "notes": ["The bands, and so the gap, were made self-consistent with spin–orbit coupling, with no atom moved.", "The crystal has an inversion, which with time reversal keeps every level twofold, so no band's spins are split.", "Coordinates of k are in the reciprocal axes of the conventional cell.", "The remaining notes are on the crystal's structure and ground state.", "In a crystal of molecules, the gap in r²SCAN+rVV10 was typically 35 to 45% narrower than by G₀W₀ in our tests."], "values": {"r²SCAN_gap_without_the_coupling_eV": 4.14, "r²SCAN_gap_with_the_coupling_eV": 4.13, "valence_top_at": "zone-boundary point k = (0.5, 0, 0)", "conduction_bottom_at": "near k = (0, 0.42, 0)", "valence_spin_splitting_meV": 0, "valence_spin_splitting_coefficient_α_eV_Å": 0, "conduction_spin_splitting_meV": 0, "conduction_spin_splitting_coefficient_α_eV_Å": 0}, "structure": {"cell": {"a": 6.266, "b": 7.982, "c": 11.914, "beta": 110.12}, "sites": [["N", "4e", 0.2966, 0.1728, 0.071], ["H", "4e", 0.1518, 0.0993, 0.598], ["H", "4e", 0.1522, 0.1305, 0.4498], ["H", "4e", 0.3451, 0.1941, 0.2539], ["H", "4e", 0.3928, 0.1354, 0.0212], ["H", "4e", 0.4098, 0.0802, 0.5676], ["H", "4e", 0.4028, 0.7161, 0.283], ["H", "4e", 0.4736, 0.015, 0.2146], ["Sn", "2a", 0, 0, 0], ["C", "4e", 0.2485, 0.1472, 0.5445], ["C", "4e", 0.4376, 0.1478, 0.1979], ["Cl", "4e", 0.0111, 0.0695, 0.8034], ["Cl", "4e", 0.2773, 0.7223, 0.5175]], "relaxed_in": "r²SCAN+rVV10", "starting_structure": "a measured one from the Crystallography Open Database"}, "ground_state": {"method": "r²SCAN+rVV10", "program": "dft", "energy_above_hull_meV_per_atom": 101, "magnetic_order": "none"}, "notes_on_the_results": {"notes": ["Without the coupling, neither edge is a threefold level that lies clear of the other bands, so no split-off energy is given."]}, "run_times": {"this_property": ["r²SCAN single point (50 atoms, 16 k-points): 34 s on 4 vCPUs (Intel Xeon).", "r²SCAN single point (50 atoms, 72 k-points): 13 s on 16 vCPUs (Intel Xeon).", "r²SCAN single point with band energies, 3 runs (50 atoms, 16 k-points): from 12 s (bands at 56 k-points) to 23 s (bands at 31 k-points) on 16 vCPUs, summing to 53 s.", "r²SCAN+SOC single point with band energies (50 atoms, 16 k-points, with a search for the band edges over many further k-points): 42 s on 16 vCPUs (Intel Xeon).", "Together these used 31 vCPU-minutes."]}}